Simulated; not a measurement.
{"formula": "C10H6N4O4", "space_group": "P2_1/c", "property": "relaxed structure and formation energy", "method": {"name": "r²SCAN+rVV10", "program": "dft", "known_error": "On molecular and organic crystals with hydrogen in our tests, none with a Hubbard U, it put 14 formation energies 0.1 eV per atom below their measured enthalpies, and made volumes 5% too small, on average. Its competing phases and elements may have used any of our builds. Put on one zero, their energies agreed within 0.13 meV per atom in nine of ten, but about one magnetic run in fifty ended in another state."}, "notes": ["The hull is built from a list of measured and predicted phases of these elements, in the same method. Most of those were relaxed by a learned potential and then loosely by DFT, which in a few left the potential's cell as it was.", "The formation energy leaves out zero-point energy, which matters with so much hydrogen.", "The cohesive energy is relative to free atoms, and not to free molecules.", "An organic compound can lie far above the hull and still keep, since its bonds change only over high barriers.", "The groups are judged by their atoms' distances, and leave out bonds to metals.", "A label such as C1 counts that element's sites, in the structure's order.", "The formation energy is relative to graphite, H₂ molecules, O₂ molecules and N₂ molecules.", "Our list of phases has no other structure of this formula, so none was compared.", "In a crystal of molecules, the gap in r²SCAN+rVV10 was typically 35 to 45% narrower than by G₀W₀ in our tests."], "structure": {"cell": {"a": 5.77, "b": 5.424, "c": 15.588, "beta": 94.82}, "sites": [["C", "4e", 0.0153, 0.2192, 0.4301], ["C", "4e", 0.0718, 0.5685, 0.5335], ["C", "4e", 0.1279, 0.6029, 0.1327], ["C", "4e", 0.3494, 0.6884, 0.1574], ["C", "4e", 0.4175, 0.5978, 0.6172], ["H", "4e", 0.1882, 0.1529, 0.4495], ["H", "4e", 0.4623, 0.5961, 0.206], ["H", "4e", 0.4127, 0.4816, 0.3651], ["O", "4e", 0.1581, 0.6844, 0.848], ["O", "4e", 0.167, 0.216, 0.731], ["N", "4e", 0.0392, 0.1152, 0.675], ["N", "4e", 0.2826, 0.0227, 0.0576]], "relaxed_in": "r²SCAN+rVV10", "before_relaxation": {"source": "a measured one from the Crystallography Open Database", "space_group": "P2_1/c", "cell": {"a": 5.829, "b": 5.541, "c": 16.345, "beta": 94.61}, "sites": [["C", "4e", 0.0109, 0.2318, 0.4295], ["C", "4e", 0.0711, 0.5627, 0.5336], ["C", "4e", 0.1294, 0.6282, 0.1321], ["C", "4e", 0.3421, 0.7202, 0.1559], ["C", "4e", 0.4074, 0.5744, 0.6157], ["H", "4e", 0.153, 0.176, 0.4467], ["H", "4e", 0.442, 0.647, 0.197], ["H", "4e", 0.446, 0.502, 0.3679], ["O", "4e", 0.1472, 0.6587, 0.8465], ["O", "4e", 0.1726, 0.1769, 0.7291], ["N", "4e", 0.045, 0.0856, 0.6748], ["N", "4e", 0.2757, 0.0354, 0.0564]]}}, "values": {"formation_energy_eV_per_atom": -0.025, "energy_above_hull_meV_per_atom": 499, "cohesive_energy_eV_per_atom": 5.1, "band_gap_eV": 2.32, "gap_is_direct": true, "least_direct_gap_eV": 2.32, "density_g_per_cm3": 1.68, "volume_Å3_per_atom": 10.13, "magnetic_order": "none", "covalent_groups_of_non_metals_per_formula_unit": {"C10H6N4O4": 1}, "dimensions_of_bonding": 0, "is_polar": false, "nearest_neighbours_Å": {"C–H": 1.08, "O–N": 1.22, "C–N": 1.33}, "neighbours": {"C1 and C4": "1 H at 1.08 Å and 2 C at 1.38 to 1.40 Å (C–C–C 116 to 117°)", "C2 and C3": "1 N at 1.34 to 1.47 Å and 2 C at 1.38 to 1.48 Å", "C5": "1 H at 1.08 Å, 1 N at 1.33 Å and 1 C at 1.39 Å (N–C–C 124°)", "H1, H2 and H3": "1 C at 1.08 Å", "O1 and O2": "1 N at 1.22 Å", "N1": "2 O at 1.22 Å (124° apart) and 1 C at 1.47 Å", "N2": "2 C at 1.33 and 1.34 Å (119° apart)"}, "lowest_mixture_of_other_formulas": [{"formula": "NH4HCO3", "space_group": "Pccn", "share_of_atoms": 0.417, "formation_energy_eV_per_atom": -0.965, "structure_is_from": "the Materials Project"}, {"formula": "C", "share_of_atoms": 0.333}, {"formula": "C3H3O3N3", "space_group": "C2/c", "share_of_atoms": 0.167, "formation_energy_eV_per_atom": -0.711, "structure_is_from": "the Materials Project"}, {"formula": "N2", "space_group": "P4_2/mnm", "share_of_atoms": 0.083, "formation_energy_eV_per_atom": -0.047, "structure_is_from": "the Materials Project"}], "energy_above_that_mixture_meV_per_atom": 499}, "measured": ["Measured at 295 K: a = 5.829 Å, b = 5.541 Å, c = 16.345 Å and β = 94.61° (Pilkington et al., Acta Crystallographica C, 1997; COD 2006698). The relaxed volume is 7.6% smaller. In the measured cell, the relaxed fractional coordinates put every atom but H within 0.23 Å of its measured place, and every H within 0.34 Å. A measured place of H is often rough, above all where it was found with X-rays, which hardly see H and put it too near the atom that it is bonded to.", "Measured: volume 10.96 Å³/atom (295 K, diffraction)."], "notes_on_the_results": {"notes": ["DFT reaches this structure both by itself and after a learned potential has taken the relaxation's first steps. No distortion of lower symmetry was looked for, except any that an order of spins or orbitals brings, so the crystal may be unstable against one.", "Its volume ends 8% smaller than in the measured structure from which it began. The calculation leaves out thermal and zero-point expansion.", "The strongest bonds, judged by their lengths, form separate C₁₀H₆O₄N₄ groups, and the shortest contact between those is H–O at 2.33 Å. Between atoms other than H it is O–N at 2.92 Å.", "No moments survive from a start with parallel spins.", "The band gap is direct, at a point near k = (0.5, 0.48, −0.08). Here k is in the reciprocal axes of the conventional cell."]}, "run_times": {"relaxation_and_ground_state": ["The learned potential PET-MAD, first guess at the structure, which DFT may not use (48 atoms): 18 s on 4 vCPUs (Intel Xeon).", "r²SCAN+rVV10 single point, 2 runs (48 atoms, 18 k-points, spin-polarised): 15 to 16 s each on 16 vCPUs (Intel Xeon).", "r²SCAN+rVV10 relaxation, 4 runs (48 atoms): from 9 s (12 k-points, 6 steps) to 36 s (18 k-points, 17 steps) on 16 vCPUs (Intel Xeon), summing to 82 s.", "r²SCAN+rVV10 single point with band energies, 3 runs (48 atoms, 18 k-points): from 8 s (bands at 18 k-points) to 15 s (bands at 23 k-points) on 16 vCPUs, summing to 35 s.", "Together these used 41 vCPU-minutes."]}}